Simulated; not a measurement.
{"formula": "Li2Pd(OH)6", "space_group": "P-3", "property": "band gap", "method": {"name": "HSE06, without phonons or spin–orbit coupling, but for the values that name the coupling", "program": "dft", "known_error": "We have no test on such crystals, and in our tests on nine compounds of Pd, Pt or Ir without moments, none an oxide, fluoride or chloride, HSE06 missed the measured gap by 0.3 eV on average, either way."}, "notes": ["If this gap lies between the filled and the empty d levels of Pd, excitations within that shell can absorb light far below it.", "HSE06's band edges were sought on its k-mesh, at points where the ground state's bands lie at or near their edges, and where its own levels pointed to a narrower gap. So a place that symmetry doesn't fix is usually taken from those bands, and is only rough.", "Coordinates of k are in the reciprocal axes of the conventional cell."], "structure": {"cell": {"a": 5.277, "c": 4.47}, "sites": [["Li", "2d", "1/3", "2/3", 0.0444], ["Pd", "1a", 0, 0, 0], ["O", "6g", 0.0088, 0.3228, 0.7585], ["H", "6g", 0.1433, 0.3607, 0.5924]], "relaxed_in": "r²SCAN+rVV10", "starting_structure": "a calculated one, made by putting other elements into a structure from the Materials Project or the Crystallography Open Database and relaxing it with the learned potential PET-OMat"}, "values": {"band_gap_eV": 3.86, "gap_type": "indirect", "valence_top_at": "near k = (0.65, −0.31, 0.42)", "conduction_bottom_at": "L", "least_direct_gap_eV": 3.92, "least_direct_gap_at": "L", "band_gap_with_spin_orbit_eV": 3.87}, "ground_state": {"method": "r²SCAN+rVV10", "program": "dft", "energy_above_hull_meV_per_atom": 0, "band_gap_eV": 2.43, "magnetic_order": "none"}, "notes_on_the_results": {"notes": ["The gap with spin–orbit coupling is HSE06's, plus the 0.01 eV that the coupling adds to the gap in r²SCAN on this structure."]}, "run_times": {"this_property": ["HSE06 single point with band energies (15 atoms, 96 k-points, bands at 1 k-point): 35 s on 16 vCPUs (AMD EPYC 7R43).", "r²SCAN single point, 2 runs (15 atoms): 7 s (96 k-points) and 11 s (384 k-points) on 4 vCPUs (Intel Xeon).", "r²SCAN single point with band energies, 3 runs (15 atoms, 96 k-points): from 8 s (bands at 53 k-points) to 14 s (bands at 117 k-points) on 4 vCPUs (Intel Xeon), summing to 32 s.", "r²SCAN+SOC single point with band energies (15 atoms, 96 k-points, with a search for the band edges over many further k-points): 6 s on 16 vCPUs (AMD EPYC).", "Together these used 14 vCPU-minutes.", "Of these, the runs added for a study of the band edges with spin–orbit coupling (methods run: r²SCAN, r²SCAN+SOC) used 4.9 vCPU-minutes.", "A calculation may also rest on runs that weren't added for it."]}}